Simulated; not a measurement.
{"formula": "Sr3GeO5", "space_group": "P4/ncc", "property": "phonon spectrum", "method": {"name": "harmonic phonons by finite displacements in r²SCAN", "program": "The DFT code for the forces and phonopy 4.13 for the interpolation, with our own scripts for the force constants and sums", "known_error": "In our tests of r²SCAN on insulators without moments, the highest optical frequency at Γ, without any longitudinal shift, was typically 1.3% from the measured one (91 crystals) and the entropy at 298 K 1.2% (62), with nine in ten within about 6 and 4%, but one soft polar mode was 30% too low."}, "notes": ["The force constants are from frozen waves at 6 distinct wavevectors, on a superlattice that is at least 14 Å across.", "The LO–TO splitting is from Born charges and ε∞ found by perturbation theory with r²SCAN.", "The optical frequencies at Γ are without the shift of the longitudinal modes.", "The sums over the modes are given whether or not the crystal survives to each temperature, and leave out anharmonicity and thermal expansion.", "An instability between the calculated wavevectors could be missed, as could a weak one to a uniform strain.", "The Debye temperature is that of a Debye spectrum with the same mean frequency, and can lie far from the usual one, which rests on the sound waves.", "The dispersion's lines are in the reciprocal axes of the conventional cell, and run from Γ up to the wave that doubles the primitive cell. A point with * is interpolated, which is least sure for the lowest branches, and can make a real mode imaginary. At ζ = 0 the longitudinal modes have their shift for that direction. Only the lowest and the highest modes are listed, and … stands for the rest.", "The remaining notes are on the crystal's structure and ground state.", "The gap in r²SCAN is typically 20 to 30% too narrow, by our tests."], "structure": {"origin_choice": 2, "cell": {"a": 7.074, "c": 11.116}, "sites": [["Sr", "4c", 0.25, 0.25, 0.0114], ["Sr", "8f", 0.0558, 0.9442, 0.25], ["Ge", "4b", 0.75, 0.25, 0], ["O", "4c", 0.25, 0.25, 0.2921], ["O", "16g", 0.0755, 0.663, 0.4023]], "relaxed_in": "r²SCAN", "starting_structure": "a calculated one from the Alexandria database"}, "values": {"has_imaginary_modes": false, "highest_frequency_cm-1": 805, "optical_frequencies_at_gamma_cm-1": [48, 48, 61, 61, 70, 73, 74, 77, 77, 79, 79, 82, 86, 86, 100, 109, 109, 124, 124, 124, 136, 139, 140, 144, 147, 150, 150, 152, 152, 163, 169, 169, 171, 177, 177, 177, 180, 185, 185, 187, 188, 188, 189, 189, 193, 193, 196, 203, 203, 205, 206, 210, 211, 211, 215, 217, 229, 255, 255, 258, 258, 283, 285, 294, 294, 303, 308, 313, 313, 316, 316, 325, 333, 342, 351, 351, 374, 376, 376, 378, 384, 384, 390, 391, 401, 401, 408, 424, 437, 716, 716, 720, 720, 733, 733, 740, 740, 742, 748, 750, 772, 774, 776, 780, 803], "highest_longitudinal_frequency_at_gamma_cm-1": 805, "frequencies_at_zone_boundary_cm-1": {"Z": [43, 43, 43, 43, 63, 63, 63, 63, 70, 70, 72, 72, 82, 82, 82, 82, 100, 100, 115, 115, 121, 121, 121, 121, 132, 132, 143, 143, 143, 143, 145, 145, 159, 159, 178, 178, 178, 178, 179, 179, 186, 186, 186, 186, 191, 191, 191, 191, 207, 207, 209, 209, 209, 209, 211, 211, 213, 213, 230, 230, 255, 255, 255, 255, 291, 291, 304, 304, 304, 304, 312, 312, 326, 326, 330, 330, 362, 362, 362, 362, 363, 363, 395, 395, 395, 395, 396, 396, 408, 408, 444, 444, 718, 718, 718, 718, 737, 737, 737, 737, 745, 745, 774, 774, 777, 777, 804, 804], "X": [52, 52, 61, 61, 63, 63, 66, 66, 84, 84, 88, 88, 97, 97, 98, 98, 109, 109, 124, 124, 126, 126, 127, 127, 138, 138, 139, 139, 144, 144, 150, 150, 156, 156, 161, 161, 171, 171, 176, 176, 187, 187, 188, 188, 190, 190, 197, 197, 199, 199, 203, 203, 207, 207, 212, 212, 220, 220, 220, 220, 280, 280, 282, 282, 289, 289, 291, 291, 292, 292, 310, 310, 320, 320, 324, 324, 343, 343, 368, 368, 375, 375, 383, 383, 383, 383, 405, 405, 422, 422, 431, 431, 720, 720, 721, 721, 736, 736, 743, 743, 760, 760, 771, 771, 775, 775, 779, 779], "R": [59, 59, 59, 59, 63, 63, 63, 63, 79, 79, 79, 79, 98, 98, 98, 98, 118, 118, 118, 118, 129, 129, 129, 129, 136, 136, 136, 136, 143, 143, 143, 143, 169, 169, 169, 169, 174, 174, 174, 174, 185, 185, 185, 185, 189, 189, 189, 189, 198, 198, 198, 198, 214, 214, 214, 214, 220, 220, 220, 220, 276, 276, 276, 276, 288, 288, 288, 288, 311, 311, 311, 311, 328, 328, 328, 328, 341, 341, 341, 341, 378, 378, 378, 378, 400, 400, 400, 400, 427, 427, 427, 427, 720, 720, 720, 720, 739, 739, 739, 739, 766, 766, 766, 766, 777, 777, 777, 777], "M": [62, 62, 72, 72, 86, 86, 89, 89, 96, 96, 98, 98, 99, 99, 100, 100, 113, 113, 118, 118, 120, 120, 133, 133, 140, 140, 144, 144, 147, 147, 152, 152, 153, 153, 156, 156, 167, 167, 173, 173, 181, 181, 186, 186, 194, 194, 196, 196, 202, 202, 208, 208, 209, 209, 209, 209, 217, 217, 226, 226, 227, 227, 275, 275, 281, 281, 292, 292, 309, 309, 312, 312, 328, 328, 336, 336, 341, 341, 350, 350, 359, 359, 376, 376, 394, 394, 421, 421, 423, 423, 431, 431, 716, 716, 720, 720, 743, 743, 744, 744, 758, 758, 761, 761, 775, 775, 783, 783], "A": [68, 68, 68, 68, 83, 83, 83, 83, 97, 97, 97, 97, 102, 102, 102, 102, 119, 119, 119, 119, 133, 133, 133, 133, 139, 139, 139, 139, 141, 141, 141, 141, 162, 162, 162, 162, 165, 165, 165, 165, 185, 185, 185, 185, 188, 188, 188, 188, 204, 204, 204, 204, 209, 209, 209, 209, 219, 219, 219, 219, 251, 251, 251, 251, 297, 297, 297, 297, 315, 315, 315, 315, 336, 336, 336, 336, 344, 344, 344, 344, 354, 354, 354, 354, 418, 418, 418, 418, 422, 422, 422, 422, 718, 718, 718, 718, 752, 752, 752, 752, 753, 753, 753, 753, 778, 778, 778, 778]}, "dispersion_cm-1": {"(ζ, 0, 0)": {"ζ = 0": [0, 0, 0, 48, 48, 61, 61, 70, 73, 74, 77, 77, 79, 80, 82, 86, 86, 100, 109, 109, 124, "…", 774, 776, 778, 780, 803], "ζ = 1/4*": [29, 38, 44, 56, 63, 63, 64, 72, 72, 77, 81, 81, 86, 86, 92, "…", 774, 776, 779, 780, 792], "ζ = 1/2": [52, 52, 61, 61, 63, 63, 66, 66, 84, 84, 88, 88, 97, 97, 99, 99, 109, 109, 124, 124, 126, 126, 127, 127, 138, 138, 139, 139, 144, 144, "…", 743, 743, 760, 760, 771, 771, 775, 775, 779, 779]}, "(ζ, ζ, 0)": {"ζ = 0": [0, 0, 0, 48, 48, 61, 61, 70, 73, 74, 77, 77, 79, 80, 82, 86, 86, 100, 109, 109, 124, "…", 774, 776, 778, 780, 803], "ζ = 1/4*": [47, 52, 54, 58, 64, 70, 75, 78, 83, 83, 87, 94, 95, 96, 100, "…", 774, 775, 777, 782, 787], "ζ = 1/2": [62, 62, 72, 72, 86, 86, 89, 89, 96, 96, 98, 98, 99, 99, 101, 101, 113, 113, 118, 118, 120, 120, 133, 133, 140, 140, 144, 144, 147, 147, "…", 744, 744, 758, 758, 761, 761, 775, 775, 783, 783]}, "(0, 0, ζ)": {"ζ = 0": [0, 0, 0, 48, 48, 61, 61, 70, 73, 74, 77, 77, 79, 79, 82, 86, 86, 100, 109, 109, 124, 124, 124, 136, "…", 774, 776, 780, 803, 805], "ζ = 1/4*": [24, 24, 40, 48, 48, 62, 62, 71, 71, 71, 73, 77, 80, 80, 86, 86, 86, 101, 114, 114, 124, 124, 126, 126, "…", 775, 775, 779, 803, 805], "ζ = 1/2": [43, 43, 43, 43, 63, 63, 63, 63, 69, 69, 72, 72, 82, 82, 82, 82, 100, 100, 115, 115, 121, 121, 121, 121, 132, 132, 143, 143, 143, 143, 145, 145, 159, 159, 178, 178, 178, 178, 179, 179, 186, 186, 186, 186, "…", 737, 737, 737, 737, 745, 745, 774, 774, 777, 777, 804, 804]}}, "density_of_states": {"bin_width_cm-1": 50, "percent_of_modes": [1, 12, 15, 17, 10, 7, 10, 7, 6, 0, 0, 0, 0, 0, 8, 7, 0]}, "mean_frequency_cm-1": 293, "mean_frequency_by_element_cm-1": {"Sr": 137, "Ge": 304, "O": 385}, "debye_temperature_of_the_mean_frequency_K": 563, "widest_gap_cm-1": 269, "branch_groups": [{"branches": 92, "range_cm-1": [0, 447], "kinetic_energy_percent": {"O": 50, "Sr": 39, "Ge": 11}}, {"branches": 4, "range_cm-1": [716, 723], "kinetic_energy_percent": {"O": 83, "Ge": 17}}, {"branches": 12, "range_cm-1": [733, 805], "kinetic_energy_percent": {"O": 88, "Ge": 12}}], "zero_point_energy_meV_per_atom": 54.6, "vibrational_free_energy_meV_per_atom": {"50 K": 54, "100 K": 52, "200 K": 38, "298 K": 17, "600 K": -89, "1000 K": -286}, "vibrational_entropy_J_per_K_mol_atoms": {"50 K": 2.2, "100 K": 7.6, "200 K": 17.6, "298 K": 25.2, "600 K": 40.8, "1000 K": 53.1}, "isochoric_heat_capacity_J_per_K_mol_atoms": {"50 K": 4.7, "100 K": 11.1, "200 K": 17.6, "298 K": 20.5, "600 K": 23.5, "1000 K": 24.4}, "isochoric_specific_heat_at_298_K_J_per_g_K": 0.444, "mean_on_site_force_constant_N_per_m": {"Sr": 118, "Ge": 608, "O": 185}, "rms_displacement_along_one_axis_at_298_K_Å": {"Sr": 0.092, "Ge": 0.072, "O": 0.106}, "rms_displacement_along_one_axis_at_0_K_Å": {"Sr": 0.042, "Ge": 0.036, "O": 0.063}, "rms_displacement_by_axis_at_298_K_Å": {"Sr": {"c": 0.09, "perpendicular to c": 0.093}, "Ge": {"c": 0.064, "perpendicular to c": 0.076}, "O": {"c": 0.103, "perpendicular to c": 0.108}}}, "ground_state": {"method": "r²SCAN", "program": "dft", "energy_above_hull_meV_per_atom": 6, "magnetic_order": "none"}, "notes_on_the_results": {"notes": ["The zone's boundary is listed only where a wave doubles the cell. The softest mode there has 59% of its kinetic energy on Sr, 24% on O and 16% on Ge, and moves the atoms mostly perpendicular to c. Sr moves furthest."]}, "run_times": {"this_property": ["r²SCAN single point (36 atoms, 32 k-points): 37 s on 4 vCPUs (AMD EPYC).", "r²SCAN single point, 67 runs: from 19 s (36 atoms, 32 k-points) to 1.7 min (72 atoms, 16 k-points) on 16 vCPUs, summing to 40 min.", "r²SCAN DFPT permittivity and Born charges with their ground state (36 atoms, 16 k-points, further k-points of its own for the field's response): 30 s on 16 vCPUs (AMD EPYC).", "phonopy, phonon spectrum and thermal properties from given force constants (36 atoms): 5 s on 4 vCPUs (AMD EPYC).", "phonopy, phonon density of states from given force constants (36 atoms): 2 s on 4 vCPUs (AMD EPYC).", "phonopy, phonon dispersion from given force constants (36 atoms): 2 s on 4 vCPUs (AMD EPYC).", "Together these used 11 vCPU-hours."]}}